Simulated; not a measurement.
{"formula": "Co2PtAl3", "space_group": "P4/mmm", "property": "magnetic ground state among collinear orders", "method": {"name": "r²SCAN", "program": "dft", "known_error": "On metals of V to Ni other than oxides and halides in our tests, it told rightly whether a magnet has a net moment or is an antiferromagnet in 82 of 96, made strong magnets' net moments 14% too large on average, and gave moments to 13 of 22 that have no magnetic order. Its competing phases and elements may have used any of our builds. Put on one zero, their energies agreed within 0.13 meV per atom in nine of ten, but about one magnetic run in fifty ended in another state."}, "notes": ["The moments are spins alone, and a site's is that within a sphere whose radius is about 0.4 of its atom's shortest bond.", "The values with spin–orbit coupling rest on a further run, with no atom moved and the spins started along c. All the others leave it out.", "r²SCAN puts the magnetic metals Cr, Fe and Co too low in energy beside many of their compounds, so one that has been made can seem unstable, most of all where that element is among its competing phases.", "Plain r²SCAN's moments in the antiferromagnetic metals that we tested were about right where the measured ones are large, but 1 to 2 μB too high where those are about 2 μB or less. Plain r²SCAN also gives moments, small or large, to many metals that have no magnetic order."], "caution": "Some of these results are doubtful; see the notes after them.", "values": {"magnetic_order": "antiferromagnetic", "kind_of_order_is_decided_in_this_method": false, "net_moment_μB_per_formula_unit": 0.0, "site_moments_μB": {"Co": [0.93, -0.93], "Pt": [0.05, -0.05]}, "with_spin_orbit": {"sizes_of_spin_moments_μB": {"Co": 0.93}}, "without_it_on_the_same_k_points": {"sizes_of_spin_moments_μB": {"Co": 0.93}}, "list_of_orders": [{"order": "parallel spins", "energy_meV_per_magnetic_atom": 0}, {"order": "spins opposed in none of the Co–Co pairs at 2.84 Å, none at 2.91 Å and all at 5.94 Å", "energy_meV_per_magnetic_atom": 15.7}, {"order": "the ground state's order (spins opposed in none of the Co–Co pairs at 2.84 Å, half at 2.91 Å and none at 5.94 Å)", "energy_meV_per_magnetic_atom": 18.7}, {"order": "spins opposed in all of the Co–Co pairs at 2.84 Å, none at 2.91 Å and none at 5.94 Å", "energy_meV_per_magnetic_atom": 23}]}, "structure": {"cell": {"a": 2.917, "c": 8.808}, "sites": [["Co", "2g", 0, 0, 0.3381], ["Pt", "1a", 0, 0, 0], ["Al", "1d", 0.5, 0.5, 0.5], ["Al", "2h", 0.5, 0.5, 0.1868]], "relaxed_in": "r²SCAN", "starting_structure": "a calculated one from the Alexandria database"}, "ground_state": {"method": "r²SCAN", "program": "dft", "energy_above_hull_meV_per_atom": 39}, "notes_on_the_results": {"notes": ["By their coarse meshes of k-points, the list's energies can be several meV off.", "The magnetic order is undecided, since the lowest states are too close to rank with confidence. One of them has a net moment of 1.3 μB per formula unit, and the values are for another. Spins are parallel out to 2.85 Å, and opposed in half of the Co–Co pairs at 2.92 Å and in half at 4.08 Å. The spins form alternating (100) layers, 2.9 Å apart.", "This is the lowest state found from 14 collinear starts. The list's distances and energies, per Co, are from rougher runs with fewer k-points, on the structure relaxed from parallel spins. With the two compared states relaxed and with the full k-points, this state lies 1.5 meV per Co below parallel spins. The list leaves out further states, from +25 up.", "In its magnetic order, a distortion strains the crystal by up to 2.5%, which is averaged out in the structure that is given."]}}